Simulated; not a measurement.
{"formula": "Cs2RbCdH5", "space_group": "I4/mcm", "property": "relaxed structure and formation energy", "method": {"name": "r²SCAN", "program": "dft", "known_error": "On compounds other than oxides and halides in our tests, it missed measured formation enthalpies by 0.06 eV per atom and volumes by 1.6% on average. Its competing phases and elements may have used any of our builds. Put on one zero, their energies agreed within 0.13 meV per atom in nine of ten, but about one magnetic run in fifty ended in another state."}, "notes": ["A learned potential took the relaxation's first steps, and DFT finished it. No distortion of lower symmetry was looked for, except any that an order of spins or orbitals brings, so the crystal may be unstable against one.", "The hull is built from a list of measured and predicted phases of these elements, in the same method. Most of those were relaxed by a learned potential and then loosely by DFT, which in a few left the potential's cell as it was.", "The formation energy leaves out zero-point energy, which matters with so much hydrogen.", "A label such as H1 counts that element's sites, in the structure's order.", "The formation energy is relative to bcc Cs, bcc Rb, hcp Cd and H₂ molecules.", "Our list of phases has no other structure of this formula, so none was compared.", "The gap in r²SCAN is typically 20 to 30% too narrow, by our tests."], "structure": {"cell": {"a": 8.285, "c": 12.566}, "sites": [["Cs", "8h", 0.1792, 0.6792, 0], ["Rb", "4a", 0, 0, 0.25], ["Cd", "4b", 0, 0.5, 0.25], ["H", "4c", 0, 0, 0], ["H", "16l", 0.1263, 0.6263, 0.336]], "relaxed_in": "r²SCAN", "before_relaxation": {"source": "a calculated one from the Alexandria database", "space_group": "I4/mcm", "cell": {"a": 8.318, "c": 12.536}, "sites": [["Cs", "8h", 0.1808, 0.6808, 0], ["Rb", "4a", 0, 0, 0.25], ["Cd", "4b", 0, 0.5, 0.25], ["H", "4c", 0, 0, 0], ["H", "16l", 0.1266, 0.6266, 0.3372]]}}, "values": {"formation_energy_eV_per_atom": -0.247, "energy_above_hull_meV_per_atom": 15, "cohesive_energy_eV_per_atom": 1.9, "band_gap_eV": 2.96, "gap_is_direct": true, "least_direct_gap_eV": 2.96, "density_g_per_cm3": 3.61, "volume_Å3_per_atom": 23.96, "magnetic_order": "none", "dimensions_of_bonding": 3, "is_polar": false, "nearest_neighbours_Å": {"Cd–H": 1.83, "Cs–H": 3.04, "Rb–H": 3.14}, "neighbours": {"Cs": "8 H (2 at 3.04, 2 at 3.07 and 4 at 3.29 Å)", "Rb": "10 H (2 at 3.14 and 8 at 3.44 Å)", "Cd": "4 H at 1.83 Å [CdH₄ tetrahedron]", "H1": "4 Cs at 3.04 Å and 2 Rb at 3.14 Å", "H2": "1 Cd at 1.83 Å, 3 Cs (1 at 3.07 and 2 at 3.29 Å) and 2 Rb at 3.44 Å"}, "shortest_distances_of_other_pairs_Å": {"Cs–Cd": 3.78}, "lowest_mixture_of_other_formulas": [{"formula": "Cs3CdH5", "space_group": "I4/mcm", "share_of_atoms": 0.5, "formation_energy_eV_per_atom": -0.268, "structure_is_from": "the Materials Project"}, {"formula": "CsRb2CdH5", "space_group": "I4/mcm", "share_of_atoms": 0.5, "formation_energy_eV_per_atom": -0.257, "structure_is_from": "Alexandria"}], "energy_above_that_mixture_meV_per_atom": 15}, "notes_on_the_results": {"notes": ["No moments survive from a start with parallel spins.", "The band gap is direct, at Γ."]}, "run_times": {"relaxation_and_ground_state": ["The learned potential PET-MAD, first guess at the structure, which DFT may not use (18 atoms): 11 s on 4 vCPUs (AMD EPYC).", "r²SCAN single point, 2 runs (18 atoms): 15 s (3×3×3 k-mesh, spin-polarised) and 16 s (5×5×5 k-mesh) on 4 vCPUs (Intel Xeon).", "r²SCAN relaxation (18 atoms, 3×3×3 k-mesh, 5 steps): 14 s on 4 vCPUs (Intel Xeon).", "r²SCAN single point with band energies (18 atoms, 3×3×3 k-mesh, bands at 37 k-points): 10 s on 16 vCPUs (Intel Xeon).", "r²SCAN single point with band energies (18 atoms, 3×3×3 k-mesh, bands at 3 k-points): 6 s on 4 vCPUs (AMD EPYC).", "Together these used 6.8 vCPU-minutes."]}}